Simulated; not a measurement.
{"formula": "Co3PtAl4", "space_group": "P4/mmm", "property": "relaxed structure and formation energy", "method": {"name": "r²SCAN", "program": "dft", "known_error": "On magnetic metals in our tests, it missed measured formation enthalpies by 0.08 eV per atom and volumes by 2% on average. Its competing phases and elements may have used any of our builds. Put on one zero, their energies agreed within 0.13 meV per atom in nine of ten, but about one magnetic run in fifty ended in another state."}, "notes": ["A learned potential took the relaxation's first steps, and DFT finished it. No distortion of lower symmetry was looked for, except any that an order of spins or orbitals brings, so the crystal may be unstable against one.", "The values with spin–orbit coupling rest on a further run, with no atom moved and the spins started along c. All the others leave it out.", "The hull is built from a list of measured and predicted phases of these elements, in the same method. Most of those were relaxed by a learned potential and then loosely by DFT, which in a few left the potential's cell as it was.", "In our tests the cohesive energies of 22 transition metals missed by 0.4 eV per atom on average, and a compound carries its elements' errors in proportion.", "The states at the Fermi level are averaged over about 0.1 eV.", "A label such as Co1 counts that element's sites, in the structure's order.", "The formation energy is relative to ferromagnetic fcc Co (lower in r²SCAN than its usual form), fcc Pt and fcc Al.", "Our list of phases has no other structure of this formula, so none was compared.", "r²SCAN puts the magnetic metals Cr, Fe and Co too low in energy beside many of their compounds, so one that has been made can seem unstable, most of all where that element is among its competing phases. In our tests, the formation energies of CoSb, Co₂P, Zr₂Co, HfCo₂, FeGe, FeSi and Cr₃Si lay about 0.1 to 0.2 eV per atom above measured ones, but those of Pt's alloys with Cr or Fe (CrPt₃, FePt, FePt₃ and Fe₃Pt) lay about as far below.", "r²SCAN can give a metal moments that are too large, or that the real one lacks, and can choose the wrong order."], "caution": "Some of these results are doubtful; see the notes after them.", "values": {"formation_energy_eV_per_atom": -0.679, "energy_above_hull_meV_per_atom": 2, "cohesive_energy_eV_per_atom": 4.96, "band_gap_eV": 0.0, "states_at_fermi_level_per_eV_per_atom": 0.22, "unenhanced_sommerfeld_coefficient_mJ_per_K2_per_mol_of_atoms": 0.52, "density_g_per_cm3": 8.1, "volume_Å3_per_atom": 12.29, "magnetic_order": "ferrimagnetic", "kind_of_order_is_decided_in_this_method": false, "net_moment_μB_per_formula_unit": 0.19, "formation_energy_with_spin_orbit_eV_per_atom": -0.673, "band_gap_with_spin_orbit_eV": 0.0, "states_at_fermi_level_with_spin_orbit_per_eV_per_atom": 0.22, "dimensions_of_bonding": 3, "is_polar": false, "nearest_neighbours_Å": {"Co–Al": 2.47, "Pt–Al": 2.57}, "neighbours": {"Co1": "8 Al at 2.47 Å and 6 Co (2 at 2.90 and 4 at 2.91 Å)", "Co2": "8 Al at 2.57 Å, 2 Co at 2.90 Å and 4 Pt at 2.91 Å", "Co3": "8 Al at 2.47 Å and 2 Pt at 2.90 Å", "Pt": "8 Al at 2.57 Å and 6 Co (2 at 2.90 and 4 at 2.91 Å)", "Al": "6 Co (4 at 2.47 and 2 at 2.57 Å), 2 Pt at 2.57 Å and 5 Al (1 at 2.73 and 4 at 2.91 Å)"}, "lowest_mixture_of_other_formulas": [{"formula": "CoAl", "space_group": "Pm-3m", "share_of_atoms": 0.75, "formation_energy_eV_per_atom": -0.537, "structure_is_from": "the Materials Project"}, {"formula": "PtAl", "space_group": "P2_13", "share_of_atoms": 0.25, "formation_energy_eV_per_atom": -1.11, "structure_is_from": "the Materials Project"}], "energy_above_that_mixture_meV_per_atom": 2}, "structure": {"cell": {"a": 4.119, "c": 5.796}, "sites": [["Co", "1a", 0, 0, 0], ["Co", "1b", 0, 0, 0.5], ["Co", "1c", 0.5, 0.5, 0], ["Pt", "1d", 0.5, 0.5, 0.5], ["Al", "4i", 0, 0.5, 0.2357]], "relaxed_in": "r²SCAN", "before_relaxation": {"source": "a calculated one from the Alexandria database", "space_group": "P4/mmm", "cell": {"a": 4.12, "c": 5.874}, "sites": [["Co", "1a", 0, 0, 0], ["Co", "1b", 0, 0, 0.5], ["Co", "1c", 0.5, 0.5, 0], ["Pt", "1d", 0.5, 0.5, 0.5], ["Al", "4i", 0, 0.5, 0.236]]}}, "notes_on_the_results": {"notes": ["Another order lies about as low in the rougher runs, and the net moment is small, so the kind of order isn't decided."]}, "run_times": {"relaxation_and_ground_state": ["The learned potential PET-OMat, first guess at the structure, which DFT may not use (8 atoms): 13 s on 4 vCPUs (AMD EPYC).", "r²SCAN single point, 12 runs: from 9 s (8 atoms, 96 k-points, spin-polarised) to 38 s (16 atoms, 256 k-points, spin-polarised, light settings) on 4 vCPUs (AMD EPYC), summing to 3.6 min.", "r²SCAN single point, 7 runs (16 atoms, spin-polarised): from 12 s (250 k-points, light settings) to 20 s (432 k-points) on 16 vCPUs (AMD EPYC), summing to 1.9 min.", "r²SCAN relaxation, 5 runs (spin-polarised): from 10 s (8 atoms, 384 k-points, 7 steps) to 29 s (16 atoms, 432 k-points, 6 steps) on 16 vCPUs (AMD EPYC), summing to 91 s.", "r²SCAN single point with band energies (8 atoms, 864 k-points, bands at 207 k-points, spin-polarised): 9 s on 16 vCPUs (AMD EPYC).", "r²SCAN single point with density of states (8 atoms, 245 k-points, 1,960-point k-mesh for the density of states, spin-polarised): 5 s on 16 vCPUs (AMD EPYC).", "r²SCAN+SOC single point with density of states (8 atoms, 245 k-points, 1,960-point k-mesh for the density of states): 19 s on 16 vCPUs (AMD EPYC).", "Together these used 79 vCPU-minutes."]}}